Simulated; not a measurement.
{"material": "amorphous SiO₂/largely crystalline HfO₂ with an oxide layer of 75% In and 25% Lu", "family": "dipole layers between amorphous silica and largely crystalline hafnia", "design": {"dopant": "In", "codopant": "Lu", "share": 25}, "added_cations_1e14_per_cm2": {"In": 5.44, "Lu": 1.81}, "method": "Learned potentials made this structure. NEP89 quenched the two films, and PET-MAD relaxed them, and then, with every mass set to 25 u, melted the middle of the stack at 5000 K, held it at 3200 K for 4.5 ps, cooled it to 1400 K in 9 ps and then to 100 K, and relaxed it. r²SCAN at 500 eV (PAW, Γ point, dipole correction) then relaxed it for up to 12 steps, towards 0.12 eV/Å. Atoms tagged 0 stayed where the potentials put them, and those tagged 2 moved as one body. The undoped stacks' and crystalline oxides' values were calculated beforehand in the DFT code, with the same PAW files. A threshold shift is the vacuum step of a blank, which is the same stack with a layer of HfO₂, less this stack's.", "check_against_measurements": "This method missed its check: for six elements, differences between mean shifts were 0.32 V off, where 0.25 was allowed and predicting no change gives 0.44. That supports a large change's direction, and not its size. The other quantities are unchecked. No measured shift was compared for In. No measured shift was compared for Lu.", "limits": "There is no silicon channel, gate metal or fixed charge, and the layer was put at the interface by hand. The potentials have no explicit long-range electrostatics. PET-MAD's energies favour large dipoles more than r²SCAN's do, so it probably exaggerates differences between layers. The slab's free faces can set its gap. The melt's height is fixed by an assumed volume for each oxide, which the added thickness mostly repeats.", "note": "This is one small glass. Its step scatters from glass to glass by 0.6 to 1.2 V, depending on the layer, so only the mean of many is a prediction. A state's shares are as the DFT code divides it among the atoms, and another division would give other shares.", "zero_of_the_shifts": "The blank only adds HfO₂ to HfO₂, which should shift nothing, yet its vacuum step lies 0.26 ± 0.05 V from that of the stack with no layer, for an unknown cause. So the zero of these shifts is unsure by about that much, and those from the blank were mostly more negative than the measured ones. This layer's mean shift is negative from the blank and positive from the stack with no layer, so the calculation doesn't show which way it moves a threshold.", "threshold_shift_of_all_cells_V": {"mean": -0.205, "standard_error": 0.072, "cells": 127, "mean_from_the_stack_with_no_layer": 0.057}, "r2SCAN": {"vacuum_step_hafnia_less_silica_eV": -2.031, "slab_gap_eV": 3.542, "highest_filled_state_shares": {"O": 0.92, "Si": 0.01, "Hf": 0.03, "Lu": 0.04, "In": 0.0}, "lowest_empty_state_shares": {"O": 0.58, "Si": 0.02, "Hf": 0.13, "Lu": 0.02, "In": 0.24}, "threshold_shift_V": 1.283, "largest_force_left_eV_per_angstrom": 0.33, "dopants": {"In": {"effective_coordination_number": 4.85, "oxygen_bond_angstrom": 2.115, "share_of_its_oxygens_on_Si": 0.42, "share_of_its_oxygens_on_Hf": 0.67}, "Lu": {"effective_coordination_number": 4.91, "oxygen_bond_angstrom": 2.197, "share_of_its_oxygens_on_Si": 0.45, "share_of_its_oxygens_on_Hf": 0.64}}, "Si_O_Si_bridges": 41, "oxygens_on_one_Si": 14, "O_O_bonds": 0}, "structure_from_the_learned_potentials": {"cell_angstrom": [10.5, 10.5, 29.0], "elements": "O Si Si O Si Si O O O O O O O O Si Si O Si O O Si O Si O O O O O O O O O Si Si Si Si O Si O O O O O O O O O Si Si Si O O Si O Si Si Si O O Si O Si O O O O O O O O Si O O O O Hf O Hf Hf O O Hf O O Hf O O O O O O O O O Hf O O O O Hf Hf O Hf Hf Hf O O Hf O Hf O O Hf Hf Hf O Hf O Hf Hf O Hf O O O O O O O O O O O O Hf O O Hf O O Hf Hf O O Lu O In O O O In O O O O O O O In In In In Lu O", "tags": "00111101010010011110101010000111100000111001111110000100010111100000100121211221211121122222111212121221122221222221121211111112212111122221121211111111111111111111", "positions_angstrom": [[3.792, 8.636, 7.712], [7.759, 6.128, 5.979], [9.779, 1.231, 9.52], [6.38, 8.975, 12.402], [0.051, 8.718, 9.059], [1.684, 7.866, 11.711], [2.529, 9.743, 5.783], [2.42, 6.453, 11.359], [0.84, 8.974, 7.586], [9.628, 7.369, 9.031], [9.82, 1.981, 8.114], [0.315, 0.647, 6.094], [1.019, 8.483, 10.341], [5.934, 2.507, 5.688], [5.158, 8.145, 8.453], [3.237, 10.48, 11.883], [8.596, 2.016, 10.374], [3.182, 1.181, 9.14], [1.124, 3.54, 12.074], [5.305, 6.587, 8.071], [0.394, 0.326, 16.333], [7.894, 6.068, 7.59], [3.816, 5.593, 11.478], [7.062, 10.428, 5.643], [6.41, 3.075, 9.68], [6.581, 5.103, 5.531], [7.075, 1.338, 7.841], [5.059, 8.904, 5.405], [7.426, 7.683, 5.57], [5.405, 8.198, 10.058], [7.445, 6.833, 11.481], [4.56, 0.36, 12.685], [7.814, 3.523, 10.379], [0.003, 4.905, 6.118], [1.467, 10.311, 6.868], [2.9, 5.617, 5.912], [6.392, 8.9, 7.711], [5.436, 4.038, 5.996], [4.067, 4.206, 12.258], [4.92, 6.693, 12.148], [6.242, 0.472, 10.199], [0.161, 3.307, 5.964], [8.515, 2.015, 5.792], [4.165, 5.24, 9.92], [4.557, 6.244, 19.53], [0.534, 1.453, 10.45], [2.758, 2.504, 10.038], [0.102, 3.685, 13.363], [6.086, 1.579, 9.074], [7.073, 1.446, 6.222], [10.377, 5.223, 7.717], [4.625, 1.343, 8.42], [3.629, 8.592, 6.076], [8.692, 4.725, 9.689], [6.535, 8.962, 6.072], [9.963, 1.967, 6.494], [4.356, 5.309, 8.336], [0.017, 10.053, 17.715], [9.2, 5.596, 5.397], [1.672, 2.255, 11.26], [3.29, 10.494, 10.243], [6.073, 7.673, 11.466], [9.618, 10.093, 9.344], [1.372, 5.433, 5.444], [4.016, 4.548, 5.325], [2.956, 5.472, 7.537], [5.168, 4.098, 7.611], [2.117, 0.875, 7.941], [9.525, 2.55, 13.338], [3.246, 7.139, 5.504], [9.157, 5.873, 8.57], [2.21, 1.174, 12.33], [4.301, 7.43, 23.675], [9.875, 4.604, 17.251], [0.804, 10.244, 23.63], [6.268, 9.982, 19.446], [5.497, 8.22, 15.007], [0.803, 3.625, 22.14], [4.304, 8.876, 22.153], [1.065, 3.807, 20.125], [6.055, 5.04, 21.659], [2.495, 5.398, 19.556], [7.799, 4.804, 19.72], [4.447, 8.979, 20.001], [4.302, 3.624, 22.142], [1.758, 1.227, 16.604], [6.925, 1.241, 13.335], [6.055, 10.289, 21.669], [0.802, 4.99, 23.615], [7.801, 10.244, 23.63], [7.805, 4.991, 23.615], [2.553, 5.038, 21.659], [8.26, 7.167, 14.719], [3.038, 9.224, 17.477], [7.358, 8.145, 16.456], [7.8, 2.186, 23.671], [0.936, 3.848, 14.815], [7.8, 7.431, 23.674], [3.919, 3.771, 20.055], [6.052, 6.286, 23.245], [0.557, 3.177, 16.73], [4.301, 2.184, 23.673], [0.803, 8.878, 22.156], [9.903, 0.504, 19.461], [5.796, 10.114, 14.153], [2.554, 2.51, 21.858], [9.553, 7.763, 21.864], [7.803, 8.877, 22.154], [9.552, 10.29, 21.674], [4.319, 7.595, 17.906], [6.052, 7.763, 21.862], [2.552, 10.291, 21.671], [9.552, 6.285, 23.245], [9.551, 1.043, 23.254], [2.552, 6.286, 23.245], [4.129, 6.268, 16.495], [9.711, 4.409, 19.227], [0.803, 2.186, 23.67], [6.542, 6.381, 19.779], [6.052, 1.039, 23.252], [3.003, 6.188, 13.985], [0.343, 7.748, 18.075], [2.442, 7.181, 18.663], [1.354, 1.031, 19.79], [8.912, 7.942, 17.565], [7.66, 9.85, 15.219], [6.15, 4.891, 14.18], [9.552, 2.511, 21.86], [4.307, 10.242, 23.627], [0.629, 9.003, 19.94], [4.304, 4.99, 23.616], [7.34, 8.38, 19.988], [9.2, 10.131, 12.651], [7.9, 0.572, 19.418], [4.756, 6.361, 14.659], [9.553, 5.038, 21.658], [6.051, 2.511, 21.859], [7.801, 3.625, 22.141], [2.553, 7.764, 21.863], [6.411, 6.835, 17.826], [2.668, 2.44, 19.343], [2.552, 1.041, 23.253], [5.889, 9.318, 17.59], [0.803, 7.43, 23.674], [5.681, 3.135, 13.029], [0.814, 7.276, 16.261], [9.558, 8.576, 13.933], [2.188, 3.794, 17.9], [0.204, 9.967, 15.003], [7.375, 3.895, 11.896], [7.571, 0.1, 11.579], [4.958, 0.992, 15.302], [0.62, 7.596, 12.931], [4.047, 1.053, 18.805], [0.372, 6.07, 19.257], [9.922, 5.17, 13.319], [9.969, 2.402, 18.652], [9.849, 1.6, 16.093], [8.832, 0.962, 14.336], [7.9, 5.665, 13.147], [2.56, 9.777, 19.499], [3.81, 0.464, 16.797], [1.084, 6.151, 14.592], [2.739, 8.982, 12.262]]}, "structure_after_r2SCAN": {"cell_angstrom": [10.5, 10.5, 29.0], "elements": "O Si Si O Si Si O O O O O O O O Si Si O Si O O Si O Si O O O O O O O O O Si Si Si Si O Si O O O O O O O O O Si Si Si O O Si O Si Si Si O O Si O Si O O O O O O O O Si O O O O Hf O Hf Hf O O Hf O O Hf O O O O O O O O O Hf O O O O Hf Hf O Hf Hf Hf O O Hf O Hf O O Hf Hf Hf O Hf O Hf Hf O Hf O O O O O O O O O O O O Hf O O Hf O O Hf Hf O O Lu O In O O O In O O O O O O O In In In In Lu O", "tags": "00111101010010011110101010000111100000111001111110000100010111100000100121211221211121122222111212121221122221222221121211111112212111122221121211111111111111111111", "positions_angstrom": [[3.792, 8.636, 7.712], [7.759, 6.128, 5.979], [9.8, 1.244, 9.515], [6.367, 8.984, 12.381], [0.033, 8.72, 9.022], [1.682, 7.854, 11.596], [2.529, 9.743, 5.783], [2.498, 6.492, 11.271], [0.84, 8.974, 7.586], [9.599, 7.384, 9.013], [9.82, 1.981, 8.114], [0.315, 0.647, 6.094], [1.069, 8.468, 10.222], [5.934, 2.507, 5.688], [5.158, 8.145, 8.453], [3.121, 10.524, 11.881], [8.604, 2.007, 10.345], [3.189, 1.19, 9.109], [1.189, 3.772, 11.714], [5.305, 6.587, 8.071], [0.566, 0.744, 15.76], [7.894, 6.068, 7.59], [3.846, 5.591, 11.462], [7.062, 10.428, 5.643], [6.407, 3.038, 9.719], [6.581, 5.103, 5.531], [7.075, 1.338, 7.841], [5.059, 8.904, 5.405], [7.426, 7.683, 5.57], [5.295, 8.238, 10.059], [7.376, 6.88, 11.297], [4.416, 0.2, 12.791], [7.818, 3.512, 10.392], [0.003, 4.905, 6.118], [1.467, 10.311, 6.868], [2.9, 5.617, 5.912], [6.392, 8.9, 7.711], [5.436, 4.038, 5.996], [4.115, 4.239, 12.287], [4.901, 6.738, 12.172], [6.21, 0.395, 10.135], [0.161, 3.307, 5.964], [8.515, 2.015, 5.792], [4.22, 5.223, 9.925], [4.737, 6.992, 19.076], [0.592, 1.461, 10.388], [2.793, 2.572, 9.898], [0.177, 3.831, 13.006], [6.083, 1.564, 9.07], [7.073, 1.446, 6.222], [10.377, 5.223, 7.717], [4.625, 1.343, 8.42], [3.629, 8.592, 6.076], [8.687, 4.713, 9.674], [6.535, 8.962, 6.072], [9.963, 1.967, 6.494], [4.356, 5.309, 8.336], [0.136, 10.473, 17.133], [9.2, 5.596, 5.397], [1.711, 2.376, 11.105], [3.273, 10.544, 10.257], [6.014, 7.71, 11.422], [9.603, 10.098, 9.349], [1.372, 5.433, 5.444], [4.016, 4.548, 5.325], [2.956, 5.472, 7.537], [5.168, 4.098, 7.611], [2.117, 0.875, 7.941], [9.713, 2.613, 12.859], [3.246, 7.139, 5.504], [9.157, 5.873, 8.57], [2.27, 1.38, 12.258], [4.535, 8.075, 23.018], [10.408, 5.235, 16.592], [1.037, 10.889, 22.973], [6.432, 10.658, 18.787], [5.457, 8.361, 14.978], [1.037, 4.269, 21.483], [4.537, 9.521, 21.496], [1.337, 4.401, 19.458], [6.289, 5.684, 21.002], [2.844, 6.068, 18.875], [8.066, 5.442, 19.118], [4.656, 9.633, 19.367], [4.536, 4.268, 21.485], [1.911, 1.64, 16.01], [7.019, 1.212, 12.944], [6.288, 10.934, 21.012], [1.036, 5.635, 22.958], [8.034, 10.888, 22.973], [8.039, 5.636, 22.958], [2.787, 5.683, 21.002], [8.37, 7.335, 14.478], [3.356, 9.891, 16.753], [7.611, 8.366, 16.08], [8.034, 2.831, 23.014], [1.093, 3.937, 14.383], [8.034, 8.076, 23.017], [4.226, 4.446, 19.414], [6.285, 6.931, 22.588], [0.738, 3.466, 16.318], [4.534, 2.829, 23.016], [1.037, 9.522, 21.498], [10.091, 1.061, 18.877], [5.918, 10.285, 13.986], [2.787, 3.154, 21.201], [9.787, 8.408, 21.207], [8.036, 9.522, 21.497], [9.785, 10.935, 21.017], [4.549, 8.236, 17.257], [6.285, 8.408, 21.205], [2.786, 10.935, 21.014], [9.786, 6.929, 22.588], [9.785, 1.687, 22.597], [2.786, 6.93, 22.588], [4.032, 6.481, 16.423], [9.981, 5.079, 18.598], [1.036, 2.831, 23.013], [6.746, 7.005, 19.256], [6.286, 1.683, 22.595], [2.926, 6.255, 13.951], [0.512, 8.33, 17.555], [2.651, 7.996, 18.144], [1.585, 1.593, 18.965], [9.067, 8.105, 17.356], [7.868, 10.043, 14.92], [6.173, 5.067, 14.153], [9.785, 3.156, 21.203], [4.54, 10.887, 22.97], [0.78, 9.634, 19.351], [4.537, 5.634, 22.959], [7.516, 9.032, 19.366], [9.303, 10.037, 12.377], [8.123, 1.174, 18.773], [4.7, 6.467, 14.559], [9.787, 5.683, 21.001], [6.284, 3.155, 21.202], [8.035, 4.27, 21.484], [2.787, 8.409, 21.206], [6.487, 7.211, 17.299], [2.991, 3.011, 18.831], [2.786, 1.686, 22.596], [6.159, 9.798, 17.032], [1.036, 8.075, 23.017], [5.729, 3.178, 13.132], [0.674, 7.991, 15.602], [9.899, 8.716, 13.874], [2.502, 4.056, 17.234], [0.428, 10.452, 14.404], [7.405, 3.95, 11.899], [7.679, -0.123, 11.301], [5.285, 1.657, 14.8], [0.578, 7.484, 12.717], [4.4, 1.651, 18.246], [0.741, 6.656, 18.696], [9.88, 5.234, 13.162], [10.088, 3.044, 18.104], [9.948, 1.952, 15.642], [8.972, 1.085, 13.86], [7.891, 5.8, 12.994], [2.752, 10.288, 18.8], [3.981, 1.254, 16.221], [0.969, 6.214, 14.509], [2.548, 9.06, 12.246]]}, "run_times": ["melt and quench of 2 cells with the learned potential PET-MAD, 64 runs (164 atoms): 2,206 to 5,253 s each on 4 vCPUs (AMD EPYC, Intel Xeon).", "r²SCAN relaxation, 128 runs (164 atoms): 121 to 874 s each on 16 vCPUs (AMD EPYC, Intel Xeon).", "HSE06 single point, 4 runs (164 atoms): 380 to 559 s each on 16 vCPUs (AMD EPYC)."]}